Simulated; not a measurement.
{"formula": "TlFe(CO3)2", "space_group": "R-3", "property": "orbital make-up of the electronic states", "method": {"name": "r²SCAN+U (U = 2.5 eV on Fe), with Löwdin's projections of the states", "program": "our DFT code", "known_error": "In our tests on eleven compounds of Cr to Ni, VASP's U, which acts on other orbitals than our DFT code's, gave the d states 1 to 9 points more of the valence edge, in one made the lowest empty state another band's, and moved the d states' centre up by up to 0.4 eV and the anion's p down by up to 0.6 in the five where those were compared, while another choice of orbitals often changes a share by 10 to 60% of itself."}, "notes": ["Our DFT code projects the states on free atoms' orbitals, made orthogonal by Löwdin's method, and our own script averages over energy, so counts and shares are approximate.", "A shell's centre is the mean energy of the middle 80% of its filled states, over all its element's atoms, and its marks are the means around their 10% and 90% points. Its count includes its share of the bonds, so a formally empty shell has one too.", "What a shell has below the lowest energy that is counted, as in the 2s bands of N, O and F, is left out, so its count can be short.", "Energies are from the valence-band top, and states are counted down to −12 eV, or −17 for Tl 6s. A shell may have gaps between its marks, so its centre is a mean and needn't be a level. Weight in a distant band can pull a mark far out, and the centre too.", "The U lowers the filled states of the shell that it acts on and raises the empty ones, so these figures depend on its size.", "The shares of the highest filled and the lowest empty state are means over any states that are degenerate with them. Those within 0.3 eV can differ, since a flatter band nearby can outweigh that state.", "The rest of the states lies in shells that aren't named, such as most elements' outer s, or in no orbital, as between the atoms. Most metals' empty p shells aren't projected on, so their neighbours' counts and shares take in part of that weight.", "These states are calculated without spin–orbit coupling, which would split Tl 6p.", "The remaining notes are on the crystal's structure and ground state.", "A non-collinear magnetic order, of which none was calculated, may be lower.", "In our tests on oxides, the gap in r²SCAN with a U missed measured ones by 0.5 eV on average, and was about as often too wide as too narrow.", "r²SCAN+U can choose the wrong magnetic order, or give one to a crystal that really has none."], "values": {"filled_shells": {"Tl 6s": {"electrons_per_atom": 1.9, "centre_eV": -2.28, "lower_mark_eV": -4.9, "upper_mark_eV": -0.2}, "Tl 6p": {"electrons_per_atom": 0.5, "centre_eV": -3.52, "lower_mark_eV": -7.9, "upper_mark_eV": -1.2}, "Fe 3d": {"electrons_per_atom": 5.6, "centre_eV": -6.0, "lower_mark_eV": -8.3, "upper_mark_eV": -2.1}, "C 2p": {"electrons_per_atom": 1.4, "centre_eV": -6.31, "lower_mark_eV": -7.6, "upper_mark_eV": -4.5}, "O 2p": {"electrons_per_atom": 4.8, "centre_eV": -3.48, "lower_mark_eV": -7.9, "upper_mark_eV": -0.6}}, "shares_within_0.3_eV_of_the_valence_band_top_percent": {"O 2p": 78, "Tl 6s": 14, "Fe 3d": 4, "Tl 6p": 1, "the rest": 2}, "shares_within_0.3_eV_of_the_conduction_band_bottom_percent": {"Fe 3d": 89, "O 2p": 8, "C 2p": 1, "Tl 6p": 1, "the rest": 1}, "shares_of_the_highest_filled_state_percent": {"O 2p": 82, "Tl 6s": 13, "Fe 3d": 4, "the rest": 1}, "shares_of_the_lowest_empty_state_percent": {"Fe 3d": 92, "O 2p": 5, "C 2p": 3, "the rest": 1}}, "structure": {"cell": {"a": 4.849, "c": 19.102}, "sites": [["Tl", "3a", 0, 0, 0], ["Fe", "3b", 0, 0, 0.5], ["C", "6c", 0, 0, 0.2256], ["O", "18f", 0.0453, 0.4341, 0.8941]], "relaxed_in": "r²SCAN+U (U = 2.5 eV on Fe)", "starting_structure": "a guess, made by putting other elements into another crystal's structure, and relaxing or resizing it with learned potentials"}, "ground_state": {"method": "r²SCAN+U", "program": "our DFT code", "energy_above_hull_meV_per_atom": 0, "magnetic_order": "antiferromagnetic"}, "run_times": {"this_property": ["Our DFT code, r²SCAN+U single point with density of states (20 atoms, 72 k-points, 756-point k-mesh for the density of states, spin-polarised): 1.9 min on 16 vCPUs (Intel Xeon)."]}}